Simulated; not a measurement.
{"formula": "La3AlCrS7", "space_group": "P2_1", "property": "phonon spectrum", "method": {"name": "harmonic phonons by finite displacements in r²SCAN", "program": "The DFT code for the forces and phonopy 4.13 for the interpolation, with our own scripts for the force constants and sums", "known_error": "In our tests of r²SCAN on magnetic insulators, mostly with a U, the highest optical frequency at Γ, without any longitudinal shift, was typically 1% from the measured one and at worst 35% (17 crystals), and the entropy, which lacks the spins' part, up to 22% too low (4)."}, "notes": ["Those differ slightly, which adds to the error of any difference between the runs, and can by itself fail a check.", "The force constants are from frozen waves at 8 distinct wavevectors, on a superlattice that is at least 12 Å across.", "The LO–TO splitting is from Born charges and ε∞ found by perturbation theory with PBEsol+U, on the crystal as relaxed in PBEsol+U, with a U of 2.8 eV on Cr, so the longitudinal modes and the highest frequency are less sure than the rest.", "The optical frequencies at Γ are without the shift of the longitudinal modes.", "The sums over the modes are given whether or not the crystal survives to each temperature, and leave out anharmonicity, thermal expansion and the spins' part.", "The forces are those of its calculated ferrimagnetic order at 0 K.", "An instability between the calculated wavevectors could be missed, as could a weak one to a uniform strain.", "The Debye temperature is that of a Debye spectrum with the same mean frequency, and can lie far from the usual one, which rests on the sound waves.", "The dispersion's lines are in the reciprocal axes of the conventional cell, and run from Γ up to the wave that doubles the primitive cell. A point with * is interpolated, which is least sure for the lowest branches, and can make a real mode imaginary. At ζ = 0 the longitudinal modes have their shift for that direction. Only the lowest and the highest modes are listed, and … stands for the rest.", "Wavevectors q are in the reciprocal axes of the conventional cell.", "The remaining notes are on the crystal's structure and ground state.", "r²SCAN can choose the wrong magnetic order, or give one to a crystal that really has none."], "caution": "The crystal's structure or ground state is in some doubt; see the notes after the results.", "values": {"has_imaginary_modes": false, "highest_frequency_cm-1": 491, "optical_frequencies_at_gamma_cm-1": [41, 44, 48, 49, 50, 61, 64, 68, 69, 72, 73, 73, 74, 76, 77, 80, 80, 84, 84, 84, 88, 89, 91, 92, 95, 97, 99, 105, 106, 107, 109, 111, 113, 114, 121, 124, 126, 128, 129, 133, 134, 136, 138, 144, 145, 147, 149, 150, 150, 151, 152, 154, 154, 157, 164, 164, 166, 168, 169, 171, 177, 179, 181, 183, 184, 189, 189, 190, 192, 193, 194, 194, 197, 197, 198, 198, 199, 201, 202, 211, 212, 213, 214, 215, 216, 217, 218, 219, 220, 223, 224, 230, 232, 238, 242, 242, 245, 246, 249, 250, 254, 256, 256, 258, 259, 261, 261, 262, 264, 265, 268, 271, 272, 273, 275, 276, 277, 280, 284, 289, 296, 298, 299, 300, 301, 352, 353, 353, 354, 421, 423, 424, 435, 437, 440, 441, 446, 474, 476, 477, 479], "highest_longitudinal_frequency_at_gamma_cm-1": 489, "frequencies_at_zone_boundary_cm-1": {"q = (0, 0, 1/2)": [26, 26, 26, 26, 41, 43, 50, 52, 62, 64, 66, 67, 70, 71, 74, 75, 76, 76, 78, 78, 81, 82, 86, 87, 89, 90, 94, 95, 100, 101, 104, 106, 106, 110, 113, 114, 122, 123, 124, 125, 126, 129, 134, 134, 135, 136, 144, 148, 148, 150, 150, 151, 153, 153, 155, 156, 163, 164, 165, 166, 170, 170, 172, 176, 180, 181, 184, 185, 188, 190, 190, 192, 193, 193, 195, 195, 198, 198, 198, 200, 201, 201, 211, 212, 213, 214, 216, 216, 218, 219, 220, 220, 223, 224, 231, 231, 239, 243, 245, 245, 249, 249, 254, 255, 257, 258, 259, 260, 262, 263, 264, 265, 269, 269, 272, 273, 274, 276, 276, 280, 285, 288, 295, 296, 298, 299, 301, 302, 352, 353, 353, 354, 421, 423, 435, 437, 440, 440, 443, 447, 474, 475, 477, 479], "q = (1/2, 0, 0)": [35, 39, 42, 44, 47, 51, 56, 57, 60, 61, 64, 67, 72, 72, 72, 73, 75, 78, 78, 79, 84, 85, 87, 88, 89, 91, 92, 94, 98, 99, 103, 103, 105, 106, 109, 112, 116, 117, 119, 119, 128, 129, 132, 133, 142, 143, 144, 146, 148, 149, 150, 152, 152, 152, 154, 154, 162, 163, 165, 166, 167, 169, 169, 172, 181, 183, 186, 188, 188, 190, 190, 191, 192, 193, 194, 195, 198, 198, 200, 201, 202, 206, 209, 210, 213, 214, 217, 218, 218, 219, 221, 222, 224, 224, 231, 233, 240, 240, 242, 244, 245, 250, 253, 254, 257, 258, 258, 258, 261, 262, 262, 264, 266, 268, 270, 271, 279, 279, 281, 282, 287, 289, 296, 297, 297, 298, 299, 302, 352, 352, 353, 353, 424, 424, 437, 437, 438, 438, 444, 445, 475, 475, 477, 477], "q = (1/2, 0, 1/2)": [37, 39, 44, 44, 46, 47, 50, 50, 62, 62, 68, 69, 71, 72, 73, 75, 78, 80, 81, 83, 83, 84, 86, 87, 89, 91, 94, 95, 95, 97, 100, 102, 105, 106, 107, 108, 110, 114, 124, 125, 129, 131, 133, 135, 137, 138, 147, 147, 149, 149, 149, 149, 153, 154, 156, 157, 163, 164, 166, 166, 166, 168, 170, 171, 181, 182, 186, 187, 188, 189, 190, 190, 193, 194, 195, 197, 197, 198, 201, 202, 202, 203, 210, 210, 212, 215, 216, 218, 218, 219, 222, 223, 224, 224, 232, 232, 239, 240, 242, 245, 249, 250, 253, 254, 257, 258, 258, 259, 259, 261, 262, 265, 268, 268, 271, 272, 276, 278, 279, 279, 290, 290, 296, 296, 297, 298, 300, 302, 352, 352, 353, 353, 423, 424, 434, 435, 440, 440, 444, 445, 475, 475, 477, 477], "q = (0, 1/2, 0)": [48, 48, 55, 55, 57, 57, 58, 58, 66, 66, 68, 68, 71, 71, 72, 72, 77, 77, 83, 83, 87, 87, 91, 91, 95, 95, 99, 99, 104, 104, 109, 109, 113, 113, 116, 116, 121, 121, 126, 126, 129, 129, 130, 130, 132, 132, 134, 134, 142, 142, 147, 147, 149, 149, 150, 150, 155, 155, 163, 163, 171, 171, 173, 173, 179, 179, 181, 181, 183, 183, 188, 188, 191, 191, 192, 192, 195, 195, 199, 199, 206, 206, 209, 209, 218, 218, 221, 221, 224, 224, 225, 225, 229, 229, 230, 230, 242, 242, 244, 244, 249, 249, 252, 252, 255, 255, 256, 256, 260, 260, 263, 263, 268, 268, 272, 272, 277, 277, 282, 282, 282, 282, 285, 285, 288, 288, 292, 292, 357, 357, 358, 358, 428, 428, 430, 430, 431, 431, 435, 435, 489, 489, 491, 491], "q = (1/2, 1/2, 0)": [48, 48, 54, 54, 58, 58, 60, 60, 66, 66, 70, 70, 74, 74, 76, 76, 77, 77, 79, 79, 86, 86, 89, 89, 93, 93, 98, 98, 104, 104, 108, 108, 112, 112, 116, 116, 121, 121, 126, 126, 129, 129, 132, 132, 134, 134, 136, 136, 145, 145, 147, 147, 149, 149, 149, 149, 153, 153, 161, 161, 170, 170, 174, 174, 178, 178, 181, 181, 184, 184, 188, 188, 189, 189, 194, 194, 196, 196, 198, 198, 206, 206, 210, 210, 219, 219, 221, 221, 223, 223, 224, 224, 227, 227, 231, 231, 241, 241, 245, 245, 248, 248, 251, 251, 255, 255, 256, 256, 261, 261, 263, 263, 269, 269, 271, 271, 279, 279, 280, 280, 284, 284, 286, 286, 289, 289, 290, 290, 357, 357, 358, 358, 429, 429, 430, 430, 432, 432, 435, 435, 489, 489, 490, 490], "q = (1/2, 1/2, 1/2)": [48, 48, 53, 53, 58, 58, 60, 60, 66, 66, 69, 69, 71, 71, 73, 73, 81, 81, 83, 83, 86, 86, 89, 89, 93, 93, 97, 97, 105, 105, 107, 107, 113, 113, 115, 115, 122, 122, 124, 124, 130, 130, 131, 131, 134, 134, 136, 136, 145, 145, 146, 146, 148, 148, 150, 150, 152, 152, 161, 161, 170, 170, 174, 174, 177, 177, 181, 181, 184, 184, 188, 188, 190, 190, 193, 193, 196, 196, 198, 198, 206, 206, 210, 210, 220, 220, 221, 221, 222, 222, 224, 224, 227, 227, 231, 231, 242, 242, 245, 245, 248, 248, 250, 250, 254, 254, 258, 258, 262, 262, 263, 263, 269, 269, 271, 271, 279, 279, 281, 281, 284, 284, 286, 286, 289, 289, 290, 290, 357, 357, 358, 358, 429, 429, 430, 430, 432, 432, 435, 435, 489, 489, 490, 490], "q = (0, 1/2, 1/2)": [48, 48, 53, 53, 56, 56, 59, 59, 67, 67, 68, 68, 71, 71, 74, 74, 78, 78, 80, 80, 89, 89, 90, 90, 97, 97, 98, 98, 105, 105, 108, 108, 114, 114, 115, 115, 122, 122, 125, 125, 129, 129, 130, 130, 132, 132, 134, 134, 143, 143, 146, 146, 149, 149, 151, 151, 154, 154, 162, 162, 171, 171, 174, 174, 178, 178, 180, 180, 183, 183, 188, 188, 190, 190, 192, 192, 196, 196, 198, 198, 206, 206, 209, 209, 219, 219, 221, 221, 223, 223, 226, 226, 228, 228, 231, 231, 243, 243, 245, 245, 249, 249, 252, 252, 253, 253, 257, 257, 261, 261, 262, 262, 269, 269, 272, 272, 278, 278, 280, 280, 283, 283, 286, 286, 288, 288, 292, 292, 357, 357, 358, 358, 428, 428, 430, 430, 431, 431, 435, 435, 489, 489, 491, 491]}, "dispersion_cm-1": {"(ζ, 0, 0)": {"ζ = 0": [0, 0, 0, 41, 44, 48, 49, 50, 61, 64, 68, 69, 72, 73, 73, 75, 77, "…", 446, 474, 476, 477, 479], "ζ = 1/4*": [21, 23, 37, 42, 48, 51, 51, 54, 58, 63, 64, 67, 69, 73, 73, "…", 445, 474, 476, 476, 479], "ζ = 1/2": [35, 39, 42, 44, 47, 51, 56, 57, 60, 61, 64, 67, 72, 72, 72, "…", 438, 444, 445, 475, 475, 477, 477]}, "(0, ζ, 0)": {"ζ = 0": [0, 0, 0, 41, 44, 48, 50, 55, 61, 65, 68, 70, 72, 73, 74, 76, 76, "…", 446, 476, 477, 479, 489], "ζ = 1/4*": [36, 37, 48, 49, 52, 56, 57, 60, 62, 62, 65, 65, 66, 70, 74, 75, "…", 439, 483, 484, 485, 491], "ζ = 1/2": [48, 48, 55, 55, 57, 57, 58, 58, 66, 66, 68, 68, 71, 71, 72, 72, 77, 77, 83, 83, 87, 87, 91, 91, 95, 95, 99, 99, 104, 104, "…", 430, 430, 431, 431, 435, 435, 489, 489, 491, 491]}, "(0, 0, ζ)": {"ζ = 0": [0, 0, 0, 41, 44, 48, 49, 50, 61, 64, 68, 69, 72, 73, 73, 74, 77, "…", 446, 474, 476, 477, 479], "ζ = 1/4*": [13, 14, 23, 36, 38, 45, 49, 57, 62, 63, 67, 69, 71, 72, 74, "…", 447, 474, 476, 477, 479], "ζ = 1/2": [26, 26, 26, 26, 41, 43, 50, 52, 62, 64, 66, 67, 70, 71, 74, "…", 447, 474, 475, 477, 479]}}, "density_of_states": {"bin_width_cm-1": 25, "percent_of_modes": [0, 2, 8, 9, 7, 9, 8, 11, 9, 7, 10, 8, 0, 0, 3, 0, 1, 5, 0, 3]}, "mean_frequency_cm-1": 200, "mean_frequency_by_element_cm-1": {"La": 104, "Al": 338, "Cr": 169, "S": 226}, "debye_temperature_of_the_mean_frequency_K": 385, "widest_gap_cm-1": 63, "branch_groups": [{"branches": 128, "range_cm-1": [0, 302], "kinetic_energy_percent": {"S": 59, "La": 28}}, {"branches": 4, "range_cm-1": [352, 358], "kinetic_energy_percent": {"S": 98}}, {"branches": 8, "range_cm-1": [421, 447], "kinetic_energy_percent": {"Al": 59, "S": 40}}, {"branches": 4, "range_cm-1": [474, 491], "kinetic_energy_percent": {"Al": 63, "S": 37}}], "zero_point_energy_meV_per_atom": 37.3, "vibrational_free_energy_meV_per_atom": {"50 K": 37, "100 K": 33, "200 K": 16, "298 K": -11, "600 K": -136, "1000 K": -360}, "vibrational_entropy_J_per_K_mol_atoms": {"50 K": 3.2, "100 K": 10.0, "200 K": 22.1, "298 K": 30.8, "600 K": 47.4, "1000 K": 59.9}, "isochoric_heat_capacity_J_per_K_mol_atoms": {"50 K": 6.2, "100 K": 13.9, "200 K": 20.6, "298 K": 22.7, "600 K": 24.3, "1000 K": 24.7}, "isochoric_specific_heat_at_298_K_J_per_g_K": 0.379, "mean_on_site_force_constant_N_per_m": {"La": 111, "Al": 215, "Cr": 103, "S": 111}, "rms_displacement_along_one_axis_at_298_K_Å": {"La": 0.094, "Al": 0.092, "Cr": 0.099, "S": 0.097}, "rms_displacement_along_one_axis_at_0_K_Å": {"La": 0.038, "Al": 0.051, "Cr": 0.049, "S": 0.053}, "rms_displacement_by_axis_at_298_K_Å": {"La": {"a": 0.088, "b": 0.105, "c": 0.088}, "Al": {"a": 0.097, "b": 0.082, "c": 0.096}, "Cr": {"a": 0.101, "b": 0.102, "c": 0.094}, "S": {"a": 0.095, "b": 0.103, "c": 0.094}}}, "structure": {"cell": {"a": 10.283, "b": 6.082, "c": 17.649, "beta": 90.1}, "sites": [["La", "2a", 0.0046, 0, 0.131], ["La", "2a", 0.0548, 0.4975, 0.3178], ["La", "2a", 0.2017, 0.4884, 0.5634], ["La", "2a", 0.3012, 0.9906, 0.9368], ["La", "2a", 0.4429, 0.9922, 0.1811], ["La", "2a", 0.4902, 0.4922, 0.3674], ["Al", "2a", 0.2483, 0.9126, 0.4178], ["Al", "2a", 0.2502, 0.4144, 0.0836], ["Cr", "2a", 0.2493, 0.2779, 0.7512], ["Cr", "2a", 0.2503, 0.7775, 0.7497], ["S", "2a", 0.0598, 0.4958, 0.7077], ["S", "2a", 0.0611, 0.7654, 0.4606], ["S", "2a", 0.0922, 0.9951, 0.8248], ["S", "2a", 0.0972, 0.2673, 0.0074], ["S", "2a", 0.218, 0.2694, 0.1996], ["S", "2a", 0.2233, 0.0322, 0.6392], ["S", "2a", 0.2473, 0.2773, 0.4169], ["S", "2a", 0.2471, 0.7785, 0.0834], ["S", "2a", 0.2801, 0.5316, 0.8617], ["S", "2a", 0.2818, 0.7684, 0.3022], ["S", "2a", 0.4057, 0.7684, 0.4911], ["S", "2a", 0.4098, 0.5579, 0.6786], ["S", "2a", 0.4379, 0.0584, 0.7941], ["S", "2a", 0.4391, 0.2697, 0.0425]], "relaxed_in": "r²SCAN", "starting_structure": "a calculated one from the Materials Project"}, "ground_state": {"method": "r²SCAN", "program": "dft", "energy_above_hull_meV_per_atom": 0, "magnetic_order": "ferrimagnetic", "kind_of_order_is_decided_in_this_method": false}, "notes_on_the_results": {"notes": ["The zone's boundary is listed only where a wave doubles the cell. The softest mode there has 60% of its kinetic energy on La and 29% on S.", "The remaining notes are on the crystal's structure and ground state.", "The crystal's relaxation began in space group P6_3 with 24 atoms in the primitive cell, and didn't keep that symmetry.", "The magnetic order is undecided, since the states that were compared may fill their orbitals differently. Its opposed Cr moments are equal, as in an antiferromagnet, and it counts as ferrimagnetic only because no symmetry relates their sites.", "Against the structure on which the magnetic orders were first compared, the lowest one's relaxation shifts atoms by up to 0.22 Å.", "Without a U, the gap in r²SCAN of a compound with moments on an open d shell can be several times too narrow."]}, "run_times": {"this_property": ["r²SCAN single point, 180 runs (spin-polarised): from 2.5 min (48 atoms, 48 k-points) to 10 min (96 atoms, 24 k-points) on 16 vCPUs (AMD EPYC), summing to 13 h.", "r²SCAN single point, 471 runs (96 atoms, 24 k-points, spin-polarised): 42 min to 2.5 h each on 16 vCPUs (AMD EPYC), summing to 496 h.", "PBEsol+U single point, 3 runs (48 atoms, spin-polarised): from 31 s (12 k-points) to 1.7 min (40 k-points) on 16 vCPUs (AMD EPYC), summing to 2.8 min.", "PBEsol+U search for the lowest filling of the orbitals (48 atoms, 4 k-points, spin-polarised, light settings): 4.9 min on 4 vCPUs (AMD EPYC).", "PBEsol+U relaxation (48 atoms, 12 k-points, spin-polarised, 7 steps): 83 s on 16 vCPUs (AMD EPYC).", "PBEsol+U single point with band energies, 2 runs (48 atoms, 40 k-points, spin-polarised): 3.1 min (bands at 36 k-points) and 3.2 min (bands at 47 k-points) on 16 vCPUs (AMD EPYC).", "PBEsol+U DFPT permittivity and Born charges with their ground state (48 atoms, 24 k-points, 64-point k-mesh for the field's response in a reduced basis, spin-polarised): 20 min on 32 vCPUs (AMD EPYC).", "phonopy, phonon spectrum and thermal properties from given force constants (48 atoms): 15 s on 4 vCPUs (AMD EPYC).", "phonopy, phonon density of states from given force constants (48 atoms): 5 s on 4 vCPUs (AMD EPYC).", "phonopy, phonon dispersion from given force constants (48 atoms): 3 s on 4 vCPUs (AMD EPYC).", "Together these used 8146 vCPU-hours."]}}